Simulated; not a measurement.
{"material": "amorphous Si₆₀La₂₄B₁₆ oxynitride with 45% N", "nominal_atomic_percent": {"B": 6.48, "La": 9.72, "N": 26.78, "O": 32.73, "Si": 24.3}, "how_its_cells_were_made": "The learned potential PET-MAD-S 1.6 cooled 6 melts of about 101 atoms (starting temperature 4000 to 4400 K) at 110 to 120 K/ps, with its pressure corrected to DFT's, to 45% of their starting temperature, and then to 300 K in a few ps. VASP, in r²SCAN+rVV10 without spin, then relaxed each glass's atoms and volume at 0 K. Springs kept the hot anions from pairing. So fast a quench leaves more disorder than a real glass has, and the composition may really crystallise or unmix.", "caution": "Some of these results are doubtful; see the notes after them.", "cells": 6, "density": {"method": "The volume that VASP's r²SCAN+rVV10 gave after the learned potential's quench.", "known_error": "It was 4% from the measured density (root mean square) in 45 oxide glasses and dense films.", "g_per_cm3": 3.82}, "thermal_conductivity": {"method": "Calculated by the harmonic theory of Allen and Feldman, in r²SCAN+rVV10 without spin, by our plane-wave PAW DFT code. That relaxed each cell's atoms again at its volume, to 0.003 eV/Å, and found its force constants by perturbation theory, at 500 eV and Γ. They were interpolated to 4×4×4 wavevectors, with the long-ranged forces of the Born charges. A mode's diffusivity sums its couplings to the others by the heat flux, and we gave that sum's delta function a Gaussian's standard deviation of 1.5 meV, which is four spacings of the lower half of the modes. The modes have Bose–Einstein statistics, and the structure is frozen at every temperature. Anharmonicity, the long free paths of sound waves, any electrons' heat and a film's interfaces are left out.", "known_error": "It usually reads low, and it failed its check on films. For about 55 bulk oxide glasses at room temperature, it gave a median 0.8 of the measured value, and 0.65 to 1.1 for eight in ten. About a quarter of those were measured as diffusivities, which we multiplied by our own heat capacities. For 19 oxide and nitride films the median was 0.8 too, but that range was 0.5 to 1.6, and it predicted the changes between one laboratory's films no better than assuming none. In–Zn and In–Ga–Zn oxides read 0.45 to 0.75, and no oxide of Hf or Zr could be checked. Other temperatures are nearly unchecked, and the cold values can be much lower still, as Si₃N₄'s was at 100 K.", "numerical_tests": "In tests on three to fourteen oxide cells each, other k-points, a higher cutoff or HSE06 moved the value at 300 K by under 2%. Twice the atoms moved Al₂O₃'s by 2%, and SiO₂'s by −1 ± 8%. VASP's force constants, with our own sum, agreed within 3% in two cells.", "at_300_k_w_per_m_k": 0.735, "its_standard_error_over_the_cells": 0.02, "by_cell_at_300_k_w_per_m_k": {"1": 0.672, "2": 0.68, "3": 0.794, "4": 0.721, "5": 0.729, "6": 0.813}, "thermal_diffusivity_at_300_k_mm2_per_s": 0.377, "by_temperature_w_per_m_k": {"100 K": 0.345, "150 K": 0.49, "200 K": 0.596, "250 K": 0.675, "300 K": 0.735, "400 K": 0.816, "500 K": 0.866, "600 K": 0.898}}, "minimum_thermal_conductivity": {"method": "Cahill and Pohl's formula, for comparison, with the speeds of sound from Voigt's averages of VASP's r²SCAN+rVV10 elastic constants. For those a learned potential proposed how the ions follow a strain.", "known_error": "For about 75 oxides and nitrides, the value at 300 K was a median 1.0 times the measured one, and 0.7 to 1.6 for eight in ten. Such cells' Young's moduli average about a fifth under the measured ones, so the speeds are probably a tenth low.", "longitudinal_and_transverse_speeds_km_per_s": [6.05, 3.26], "at_300_k_w_per_m_k": 1.1, "at_high_temperature_w_per_m_k": 1.3}, "thermodynamics": {"method": "Our harmonic sums over the same r²SCAN+rVV10 modes of our DFT code, at constant volume.", "known_error": "They weren't checked against measurements. They leave out anharmonicity, expansion, the glass transition and the configurational entropy.", "heat_capacity_j_per_g_k": {"100 K": 0.189, "150 K": 0.29, "200 K": 0.376, "250 K": 0.449, "300 K": 0.51, "400 K": 0.601, "500 K": 0.662, "600 K": 0.703}, "vibrational_entropy_at_300_k_j_per_k_and_mole_of_atoms": 15.1, "zero_point_energy_mev_per_atom": 99.0}, "vibrations": {"method": "Our sums over the same harmonic r²SCAN+rVV10 modes and Allen–Feldman diffusivities of our DFT code, with the cells pooled. A participation ratio is 1 where all atoms share a mode's energy equally.", "known_error": "They weren't checked against measurements. In four cells of various glasses, VASP's wavenumbers agreed within about 5 cm⁻¹ (root mean square). So small a cell describes the lowest band poorly, and overstates a localised mode's participation ratio.", "columns": ["per cent of the modes", "their mean diffusivity in mm²/s", "per cent of the conductivity at 300 K", "their mean participation ratio at Γ", "per cent of the infrared intensity at Γ, by the Born charges of every cell"], "by_wavenumber_per_cm": {"0 to 100": [7.1, 0.601, 18.2, 0.13, 0.8], "100 to 200": [12.8, 0.447, 23.7, 0.31, 3.4], "200 to 300": [11.8, 0.416, 18.8, 0.42, 3.3], "300 to 400": [11.6, 0.393, 15.7, 0.42, 4.9], "400 to 500": [11.0, 0.347, 11.4, 0.41, 7.4], "500 to 600": [7.4, 0.251, 4.7, 0.35, 4.9], "600 to 700": [6.5, 0.176, 2.3, 0.25, 4.4], "700 to 800": [6.8, 0.16, 1.8, 0.23, 9.5], "800 to 900": [6.6, 0.158, 1.3, 0.18, 15.1], "900 to 1000": [6.7, 0.176, 1.1, 0.17, 16.0], "1000 to 1100": [5.1, 0.178, 0.7, 0.13, 11.3], "1100 to 1200": [3.0, 0.156, 0.3, 0.08, 6.6], "1200 to 1300": [1.8, 0.098, 0.1, 0.05, 5.2], "1300 to 1400": [1.2, 0.078, 0.0, 0.04, 4.1], "1400 to 1500": [0.4, 0.055, 0.0, 0.02, 1.6], "1500 to 1600": [0.1, 0.052, 0.0, 0.03, 0.3], "1800 to 1900": [0.1, 0.04, 0.0, 0.02, 0.7], "1900 to 2000": [0.1, 0.025, 0.0, 0.02, 0.4]}}, "dielectric_response": {"method": "Perturbation theory in r²SCAN+rVV10 by our DFT code, on a shifted 2×2×2 mesh, with the ions' part from the harmonic modes at Γ. One soft mode can dominate that part in a cell, so these are medians over every cell.", "known_error": "These weren't themselves checked against measurements. In 356 oxide cells both constants were a median 2% above those of a method in VASP, whose static constant erred by about 25% against measured oxides. That one was 1.6 to 1.8 times too high for five of nine films with much La or Zr, and only 0.4 to 0.6 of the four highest measured constants, those of Nb₂O₅, SrTa₂O₆, LaLuO₃ and a bismuth borate.", "electronic_dielectric_constant": 3.55, "static_dielectric_constant": 11.2, "mean_born_charges_e": {"B": 1.99, "La": 3.99, "N": -2.37, "O": -2.04, "Si": 3.22}}, "notes_on_the_results": {"caution": ["In these cells, as last relaxed in r²SCAN+rVV10 by our DFT code, boron has only two neighbours within 2 Å at 3 of 39 sites. The learned potential's fast quench often leaves such atoms, which a real glass needn't have. In r²SCAN+rVV10, cells with them typically have a harmonic mode at 1,800 to 2,100 cm⁻¹, which cells without them lack."]}, "run_times": ["r²SCAN+rVV10 relaxation, perturbation theory with a field and Allen–Feldman sums in our DFT code, 6 runs (99 to 104 atoms): 453 to 589 s each on 16 vCPUs (AMD EPYC)."]}